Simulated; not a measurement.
{"formula": "RuSbTe", "space_group": "Pmn2_1", "property": "band gap", "method": {"name": "HSE06, without phonons or spin–orbit coupling, but for the values that name the coupling", "program": "dft", "known_error": "In our tests HSE06 closed several narrow gaps, of up to 0.3 eV, and an optical one of 0.75 eV. A zero can also be false where the real crystal has a lower symmetry."}, "notes": ["The calculation keeps the crystal's symmetry, so it could miss a gap that needs orbitals or charges to order, or atoms to pair."], "caution": "The crystal's structure or ground state is in some doubt; see the notes after the results.", "values": {"band_gap_eV": 0.0, "band_gap_with_spin_orbit_eV": 0.0}, "measured": ["Measured on RuSbTe (P21/c): band gap 0.5 eV (thermal gap, from data above 500 K, resistivity vs temperature).", "Measured on RuSbTe (P21/c): band gap 0.5 eV."], "structure": {"cell": {"a": 3.675, "b": 6.573, "c": 5.613}, "sites": [["Ru", "2a", 0, 0.2466, 0], ["Sb", "2a", 0, 0.6041, 0.2054], ["Te", "2a", 0, 0.883, 0.802]], "relaxed_in": "r²SCAN", "starting_structure": "a calculated one from the Open Quantum Materials Database"}, "ground_state": {"method": "r²SCAN", "program": "dft", "energy_above_hull_meV_per_atom": 92, "band_gap_eV": 0.0, "band_gap_with_spin_orbit_eV": 0.0, "magnetic_order": "none"}, "notes_on_the_results": {"notes": ["When HSE06 is made self-consistent with spin–orbit coupling, there is still no gap.", "The remaining notes are on the crystal's structure and ground state.", "The crystal lies 92 meV per atom above another structure of this formula, one from our own calculations in space group P2_1/c.", "Another structure of this formula, one from the Materials Project in space group P2_1/c, lies 74 meV per atom below the crystal."]}, "run_times": {"this_property": ["HSE06 single point with band energies (6 atoms, 128 k-points, bands at 4 k-points): 30 s on 16 vCPUs (AMD EPYC).", "HSE06 single point (6 atoms, 128 k-points): 21 s on 16 vCPUs (AMD EPYC).", "r²SCAN+SOC single point with band energies (6 atoms, 200 k-points, with a search for the band edges over many further k-points): 18 s on 16 vCPUs (AMD EPYC).", "HSE06+SOC single point with band energies (6 atoms, 128 k-points, bands at 1 k-point): 2.4 min on 16 vCPUs (AMD EPYC).", "Together these used 56 vCPU-minutes."]}}